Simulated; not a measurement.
{"formula": "BiNi2FeO6", "space_group": "R3", "property": "electronic permittivity and Born charges", "method": {"name": "HSE06 perturbation theory, with the ions held, on the structure from r²SCAN+U (U = 2.4 eV on Ni and 2.5 eV on Fe), in its magnetic order", "program": "dft", "known_error": "In our tests of HSE06 on 15 magnetic insulators, beside four in which it gave no value or didn't finish, the electronic permittivity was typically 6% from the measured one, and no crystal's mean error was much over 10%, except in two compounds of Eu, whose values were 20 and 51% too high."}, "notes": ["The indices and the reflectance, at normal incidence, hold well below the gap and above the vibrations, and the polarisability is by Clausius and Mossotti's relation. A single permittivity is a mean over directions, and the single index and the reflectance follow from the mean electronic permittivity. The principal indices are listed lowest first, and the birefringence is their spread.", "Tensors have x along a and y in the plane of a and b, and a Born tensor is that of the atom at its site's listed position, with a row for each direction of the field. An element's sites are numbered in the structure's order.", "The structure's stability wasn't tested in HSE06.", "The values leave out spin–orbit coupling.", "The remaining notes are on the crystal's structure and ground state.", "A non-collinear magnetic order, of which none was calculated, may be lower.", "In our tests on oxides, the gap in r²SCAN with a U missed measured ones by 0.5 eV on average, and was about as often too wide as too narrow.", "r²SCAN+U can choose the wrong magnetic order, or give one to a crystal that really has none."], "caution": "Some of these results are doubtful; see the notes after them.", "structure": {"cell": {"a": 5.206, "c": 14.03}, "sites": [["Bi", "3a", 0, 0, 0], ["Ni", "3a", 0, 0, 0.2051], ["Ni", "3a", 0, 0, 0.7048], ["Fe", "3a", 0, 0, 0.4975], ["O", "9b", 0.0031, 0.693, 0.1052], ["O", "9b", 0.043, 0.367, 0.2698]], "relaxed_in": "r²SCAN+U (U = 2.4 eV on Ni and 2.5 eV on Fe)", "starting_structure": "a calculated one from the Alexandria database"}, "values": {"electronic_permittivity": 5.78, "refractive_index": 2.41, "principal_refractive_indices": [2.37, 2.422, 2.422], "birefringence": 0.052, "reflectance_below_the_gap": 0.17, "electronic_polarisability_Å3_per_formula_unit": 16.1, "electronic_permittivity_tensor": [[5.87, 0, 0], [0, 5.87, 0], [0, 0, 5.62]], "born_charges_e": [{"site": "Bi", "mean": 5.03, "tensor": [[4.99, -0.58, 0], [0.58, 4.99, 0], [0, 0, 5.1]]}, {"site": "Ni1", "mean": 1.96, "tensor": [[1.95, -0.23, 0], [0.23, 1.95, 0], [0, 0, 1.98]]}, {"site": "Ni2", "mean": 1.92, "tensor": [[1.99, 0.15, 0], [-0.15, 1.99, 0], [0, 0, 1.79]]}, {"site": "Fe", "mean": 4.19, "tensor": [[4.22, 0.83, 0], [-0.83, 4.22, 0], [0, 0, 4.12]]}, {"site": "O1", "mean": -2.23, "tensor": [[-2.49, 0.34, -0.68], [0.32, -2.01, -0.05], [-0.81, -0.08, -2.17]]}, {"site": "O2", "mean": -2.14, "tensor": [[-2.13, -0.3, 0.56], [-0.17, -2.13, 0.05], [0.63, 0.03, -2.16]]}]}, "ground_state": {"method": "r²SCAN+U", "program": "dft", "energy_above_hull_meV_per_atom": 26, "magnetic_order": "ferrimagnetic"}, "notes_on_the_results": {"notes": ["Where the gap without exact exchange is narrow or closed, as it is here, HSE06's electronic permittivity can be far off. In our test on PbS, as HSE06 relaxed it, it was 24% too low."]}, "run_times": {"this_property": ["HSE06 single point (10 atoms, 98 k-points, spin-polarised): 31 s on 16 vCPUs (AMD EPYC).", "HSE06 DFPT permittivity and Born charges with their ground state (10 atoms, 98 k-points, further k-points of its own for the field's response, spin-polarised): 7.1 min on 32 vCPUs (Intel Xeon).", "Together these used 3.9 vCPU-hours."]}}